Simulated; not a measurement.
{"formula": "K4PaNb3O12", "space_group": "Im-3m", "property": "refractive index and optical absorption", "method": {"name": "r²SCAN by independent particles, moved to HSE06's gap, without excitons, local fields, phonons or spin–orbit coupling", "program": "dft", "known_error": "In our tests on 54 crystals with direct gaps over 1.2 eV, it missed the refractive index measured below the gap by 3% on average, while Abbe numbers were about a quarter too high, and absorption near the edge was often only half the measured."}, "notes": ["If p, d or f levels of Pa form a band edge, spin–orbit coupling mixes them, which can brighten a weak or forbidden transition, though not one that parity forbids. r²SCAN misplaces the f levels of Pa, so the transitions from or to them are unreliable.", "The onsets share the error of HSE06's gap. In our three tests on gaps that end in an empty f level, HSE06 without spin–orbit coupling lay 0 to 1.1 eV above the measured optical gap.", "The remaining notes are on the crystal's structure and ground state.", "Few compounds of Pa have been made, so a missing competing phase is likelier than usual.", "Where empty 5f levels set the gap, that in r²SCAN can be far narrower than a hybrid functional's, and we haven't tested it against measurement."], "caution": "Some of these results are doubtful; see the notes after them.", "values": {"refractive_index_at_long_wavelengths": 2.17, "electronic_permittivity": 4.69, "refractive_index_at_589_nm": 2.25, "abbe_number": 18, "onset_of_direct_absorption_at_1_per_μm_eV": 3.87, "onset_above_band_gap_eV": 0.43, "onset_of_direct_absorption_at_10_per_μm_eV": 4.3, "direct_absorption_at_589_nm_per_μm": 0, "efficiency_of_an_ideal_solar_cell_0.5_μm_thick_by_direct_absorption_percent": 0.5}, "structure": {"cell": {"a": 8.181}, "sites": [["K", "8c", 0.25, 0.25, 0.25], ["Pa", "2a", 0, 0, 0], ["Nb", "6b", 0, 0.5, 0.5], ["O", "12d", 0.25, 0, 0.5], ["O", "12e", 0.2617, 0, 0]], "relaxed_in": "r²SCAN", "starting_structure": "a calculated one from the Alexandria database"}, "ground_state": {"method": "r²SCAN", "program": "dft", "energy_above_hull_meV_per_atom": 38, "magnetic_order": "none"}, "notes_on_the_results": {"notes": ["Every transition is moved up by 0.90 eV, which makes the least direct gap 3.48 eV, as in HSE06. The band gap in HSE06 is 3.45 eV, and without phonons nothing is absorbed between the two. The calculated cell is nearly 4 copies of a smaller one, whose bands it folds together, so the least direct gap here may be an indirect gap of that smaller cell.", "The transition across r²SCAN's least direct gap, at Γ in this cell's folded zone, is forbidden or nearly so: its Kane energy 2|p|²/m is under 0.01 eV. The first transition at that point whose mean Kane energy is 1 eV or more lies 0.72 eV higher.", "Direct absorption that is under 1 per μm, but can still matter in a thick piece, begins at the least direct gap of 3.48 eV.", "Up to 10 eV, the mean ε₂, smoothed by 0.1 eV, has peaks of 8.3 at 5.0 eV, 6.2 at 5.6 eV and 3.8 at 9.2 eV.", "Spin–orbit coupling, which is left out, narrows the band gap by 0.06 eV, and may move the onsets by as much."]}, "run_times": {"this_property": ["HSE06 single point (20 atoms, 32 k-points): 28 s on 16 vCPUs (Intel Xeon).", "r²SCAN single point with independent-particle optics (20 atoms, 4×4×4 k-mesh, 167 bands, k·p interpolation between the k-points): 40 s on 4 vCPUs (Intel Xeon).", "r²SCAN single point with independent-particle optics (20 atoms, 4×4×4 k-mesh, 1 k-point for the optics, 59 empty bands): 15 s on 4 vCPUs (Intel Xeon).", "Together these used 11 vCPU-minutes."]}}